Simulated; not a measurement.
{"formula": "ThRu", "space_group": "Cmcm", "property": "electric field gradients and quadrupole couplings", "method": {"name": "r²SCAN", "program": "dft", "known_error": "In our tests on 74 crystals, 83 quadrupole couplings of various elements lay typically 10% from the measured ones, and within 25% four times in five, though small ones can be far off."}, "notes": ["The gradients are for atoms at rest. Vzz is the tensor's principal value of largest size. A coupling is the size of eQVzz/h, for the isotope's tabulated quadrupole moment Q (Stone, IAEA, INDC(NDS)-0833, 2021).", "Spin–orbit coupling is left out, which can move the gradients at and beside Th. In our tests it moved some heavy elements' by next to nothing, and Bi's in Bi₂Se₃ by over half.", "We haven't compared a gradient at Th with measurement, so the known error doesn't cover it."], "caution": "Some of these results are doubtful; see the notes after them.", "values": {"sites": {"Th": {"Vzz_1e21_V_per_m2": -35.8, "asymmetry": 0.38, "isotope": "229Th", "quadrupole_coupling_size_MHz": 2693, "highest_NQR_line_MHz": 786}, "Ru": {"Vzz_1e21_V_per_m2": -8.38, "asymmetry": 0.4, "Vzz_axis": "along b", "isotope": "101Ru", "quadrupole_coupling_size_MHz": 93.2, "highest_NQR_line_MHz": 27.1}}}, "structure": {"cell": {"a": 3.852, "b": 11.773, "c": 3.936}, "sites": [["Th", "4c", 0, 0.136, 0.25], ["Ru", "4c", 0, 0.4073, 0.25]], "relaxed_in": "r²SCAN", "starting_structure": "a calculated one from the Materials Project"}, "ground_state": {"method": "r²SCAN", "program": "dft", "energy_above_hull_meV_per_atom": 0, "magnetic_order": "none"}, "notes_on_the_results": {"notes": ["By Löwdin's projections, Ru's d orbitals hold 7.50 electrons, and dxy + dx²−y² − (dxz + dyz)/2 − dz² is +0.07, with z along the axis of Vzz. These counts move charge from anions to cations, so they compare only between sites with like neighbours, and to about 0.03 electron. A positive imbalance makes Vzz more positive, but uneven p orbitals, which aren't counted, often outweigh it.", "At Th, a coarser mesh of k-points may change the gradient by up to a quarter, or by 0.04 × 10²¹ V/m² where it is small."]}, "run_times": {"this_property": ["r²SCAN single point with electric field gradients, 2 runs (4 atoms): 12 s (4,500 k-points) and 18 s (11,172 k-points) on 16 vCPUs (AMD EPYC).", "r²SCAN single point (4 atoms, 2,304 k-points): 29 s on 4 vCPUs (AMD EPYC).", "Together these used 9.9 vCPU-minutes."]}}